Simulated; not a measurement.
{"formula": "YHfNi2Al4", "space_group": "Amm2", "property": "orbital make-up of the electronic states", "method": {"name": "r²SCAN, with Löwdin's projections of the states", "program": "our DFT code", "known_error": "In our tests on 61 crystals, our DFT code and VASP agreed within 0.05 eV on a centre and 1 point on a share nine times in ten, but another choice of orbitals often changes a share by 10 to 60% of itself, and typically moves a centre by 0.1 eV, or by 0.3 for an early metal's d and 0.7 for a metal's p."}, "notes": ["Our DFT code projects the states on free atoms' orbitals, made orthogonal by Löwdin's method, and our own script averages over energy, so counts and shares are approximate.", "A shell's centre is the mean energy of the middle 80% of its filled states, over all its element's atoms, and its marks are the means around their 10% and 90% points. Its count includes its share of the bonds, so a formally empty shell has one too.", "Energies are from the Fermi level, and states are counted down to −12 eV, or −17 for Y 4d, Hf 5d and Al 3p. A shell may have gaps between its marks, so its centre is a mean and needn't be a level. Weight in a distant band can pull a mark far out, and the centre too.", "Densities of states are of both spins, and are converged to about 5%, except beside narrow peaks and in dips. Those at the Fermi level are averaged over about 0.1 eV, so beside a steep edge they take in its tail.", "The rest of the states lies in shells that aren't named, such as most elements' outer s, or in no orbital, as between the atoms. Most metals' empty p shells aren't projected on, so their neighbours' counts and shares take in part of that weight.", "The d shell of Y is wide enough to take in part of the neighbours' states, so its weight in the filled states and at the Fermi level can be too high.", "These states are calculated without spin–orbit coupling, which would split Hf 5d."], "structure": {"cell": {"a": 6.629, "b": 4.064, "c": 9.706}, "sites": [["Y", "2a", 0, 0, 0], ["Hf", "2b", 0.5, 0, 0.1326], ["Ni", "2a", 0, 0, 0.2791], ["Ni", "2b", 0.5, 0, 0.8601], ["Al", "4c", 0.2054, 0, 0.7128], ["Al", "4c", 0.3069, 0, 0.417]], "relaxed_in": "r²SCAN", "starting_structure": "a calculated one from the Open Quantum Materials Database"}, "values": {"filled_shells": {"Y 4d": {"electrons_per_atom": 2.3, "centre_eV": -2.5, "lower_mark_eV": -6.0, "upper_mark_eV": -0.5}, "Hf 5d": {"electrons_per_atom": 3.1, "centre_eV": -2.25, "lower_mark_eV": -5.6, "upper_mark_eV": -0.4}, "Ni 3d": {"electrons_per_atom": 8.9, "centre_eV": -2.37, "lower_mark_eV": -3.5, "upper_mark_eV": -1.3}, "Al 3p": {"electrons_per_atom": 2.3, "centre_eV": -3.17, "lower_mark_eV": -6.8, "upper_mark_eV": -0.7}}, "states_at_the_fermi_level_per_eV_per_atom": 0.26, "mean_states_per_eV_per_atom_in_ranges_from_the_fermi_level": {"−1.5 to 0 eV": 0.61, "−0.3 to 0 eV": 0.31, "0 to 0.3 eV": 0.21, "0 to 1.5 eV": 0.48}, "shares_at_the_fermi_level_percent": {"Hf 5d": 31, "Al 3p": 26, "Ni 3d": 19, "Y 4d": 15, "the rest": 8}, "states_at_the_fermi_level_per_eV_per_atom_of_its_element": {"Y 4d": 0.32, "Hf 5d": 0.65, "Ni 3d": 0.2, "Al 3p": 0.13}}, "ground_state": {"method": "r²SCAN", "program": "our DFT code", "energy_above_hull_meV_per_atom": 29, "magnetic_order": "none"}, "notes_on_the_results": {"notes": ["Within 1.5 eV of the Fermi level the density of states, per eV and atom and averaged over about 0.1 eV, is highest (0.88) at −1.30 eV. Within 1.5 eV of the Fermi level it is lowest (0.19) at +0.15 eV."]}, "run_times": {"this_property": ["Our DFT code, r²SCAN single point with density of states (8 atoms, 600 k-points, 3,240-point k-mesh for the density of states): 44 s on 16 vCPUs (AMD EPYC)."]}}